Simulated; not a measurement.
{"material": "amorphous Y₀.₇Hf₀.₃O₁.₆₅ on monolayer MoSe₂", "family": "amorphous insulators on monolayer channels", "design": {"channel": "MoSe2", "host": "Y", "guest": "Hf", "share": 0.3, "nitrogen": 0}, "what": "one cell of amorphous Y₀.₇Hf₀.₃O₁.₆₅", "formula": "Hf11Y26O61", "method": "Quenched from the melt with the learned potential PET-MAD, which also gave the vibrations, and relaxed with its cell in r²SCAN (our DFT code). The gap with vibrations is from one snapshot, so its difference from the gap at rest is noisy. A gap is at Γ. It passes over one filled level for every 20 anions, and up to as many empty ones that are spread over fewer than ten atoms. The optical permittivity is from r²SCAN in VASP.", "check_against_measurements": {"summary": "This method failed its check, against 20 barriers for holes by photoemission on MoS₂ and WS₂ of one or more layers. A change of insulator was 1.31 eV off (root mean square), where 0.5 was allowed and predicting no change gives 1.28. The values were 1.0 eV off, and the worst, one each of TiO₂ and ZnO, 2.5 eV. Three changes of channel on silica were 0.95 eV off, against 0.57. Six conduction edges by internal photoemission were from 0.4 eV too low to 1.4 eV too high. These figures are from before hydrogen was tethered to the anions in the melt. The channel's gap, which the barrier for electrons subtracts, is unchecked, as are the density, the permittivity and the bonds.", "properties": {}}, "caveats": ["By our own rule, a cell is partly crystallised if its cations' strongest Bragg peak is over half a perfect crystal's. Glassy ones have 0.15 to 0.4 of it, and some lie between.", "The hybrid's gaps of these glasses can miss those of real films by about 2 eV either way. Silica's is 9.9 eV against a measured 8.9 (Afanas'ev and Stesmans, 2000)."], "quench_ps": 13.8, "partly_crystallised": false, "density_g_cm3": 6.445, "optical_permittivity_zz": 3.941, "gap_ev": {"r2scan": 4.479, "hse06": 5.502, "dielectric_dependent_pbe0": 6.282, "dielectric_dependent_pbe0_with_vibrations": 6.057}, "cations": {"Hf": {"anions_around": 6.273, "median_bond_angstrom": 2.102}, "Y": {"anions_around": 6.577, "median_bond_angstrom": 2.325}}, "largest_force_left_ev_angstrom": 0.04, "structure_from_learned_potential": {"lattice_angstrom": [[11.096, 0.0, 0.0], [0.0, 11.096, 0.0], [0.0, 0.0, 11.096]], "sites_fractional": [["O", 0.0207, 0.9048, 0.3127], ["Y", 0.9384, 0.2838, 0.0199], ["O", 0.0955, 0.2536, 0.6401], ["O", 0.7771, 0.9646, 0.7755], ["Y", 0.7546, 0.5866, 0.5464], ["Y", 0.3963, 0.9672, 0.2301], ["O", 0.0289, 0.6073, 0.8973], ["Y", 0.4406, 0.1384, 0.552], ["O", 0.3614, 0.4985, 0.5117], ["O", 0.7983, 0.6285, 0.1485], ["Hf", 0.6288, 0.2206, 0.0996], ["O", 0.3143, 0.2002, 0.9281], ["O", 0.0283, 0.1606, 0.1501], ["O", 0.3886, 0.4675, 0.8258], ["O", 0.8512, 0.1597, 0.6269], ["Hf", 0.3285, 0.6785, 0.3913], ["Hf", 0.8692, 0.9826, 0.9332], ["Y", 0.825, 0.4435, 0.2664], ["O", 0.2622, 0.9923, 0.8006], ["Y", 0.4123, 0.4399, 0.0889], ["O", 0.7047, 0.107, 0.2277], ["O", 0.9472, 0.6468, 0.6583], ["Y", 0.4834, 0.4033, 0.3797], ["Hf", 0.9532, 0.2618, 0.5218], ["O", 0.6258, 0.0578, 0.5824], ["O", 0.504, 0.7235, 0.4041], ["O", 0.2752, 0.8274, 0.3091], ["O", 0.1634, 0.5005, 0.6667], ["O", 0.7658, 0.3326, 0.1166], ["Y", 0.0746, 0.7594, 0.7533], ["Y", 0.7038, 0.172, 0.7619], ["O", 0.7931, 0.9929, 0.4248], ["Hf", 0.889, 0.6937, 0.9961], ["O", 0.5181, 0.3137, 0.2086], ["O", 0.4157, 0.5602, 0.2551], ["O", 0.1624, 0.6095, 0.3538], ["O", 0.2457, 0.3776, 0.1664], ["O", 0.9855, 0.8416, 0.9081], ["O", 0.6594, 0.5145, 0.3755], ["Y", 0.413, 0.599, 0.6705], ["Y", 0.0478, 0.5659, 0.5055], ["Hf", 0.3953, 0.0291, 0.9289], ["Hf", 0.344, 0.8654, 0.6913], ["O", 0.886, 0.4287, 0.5812], ["O", 0.9894, 0.1095, 0.8991], ["O", 0.5221, 0.0352, 0.373], ["Y", 0.6686, 0.9308, 0.1224], ["O", 0.5069, 0.0634, 0.0767], ["Y", 0.9079, 0.0768, 0.2762], ["Y", 0.1666, 0.2416, 0.2773], ["O", 0.0546, 0.8994, 0.6115], ["O", 0.5477, 0.3322, 0.9689], ["O", 0.3269, 0.9812, 0.5541], ["O", 0.9888, 0.4239, 0.1611], ["O", 0.2735, 0.5882, 0.0332], ["O", 0.8902, 0.6062, 0.3957], ["O", 0.2803, 0.7149, 0.7978], ["Y", 0.6067, 0.8724, 0.472], ["Hf", 0.4391, 0.289, 0.8187], ["O", 0.2273, 0.054, 0.2633], ["O", 0.3277, 0.2551, 0.6783], ["O", 0.7912, 0.5919, 0.8758], ["Hf", 0.2307, 0.3574, 0.5602], ["O", 0.474, 0.8713, 0.863], ["O", 0.0737, 0.3547, 0.8827], ["Y", 0.9337, 0.4713, 0.7753], ["O", 0.7449, 0.7863, 0.5894], ["Hf", 0.6781, 0.14, 0.4147], ["Y", 0.1598, 0.9567, 0.4418], ["O", 0.0414, 0.1282, 0.4241], ["O", 0.5467, 0.5816, 0.0004], ["O", 0.7475, 0.8209, 0.9667], ["O", 0.8838, 0.9419, 0.1184], ["O", 0.7382, 0.112, 0.9749], ["Y", 0.11, 0.9164, 0.1346], ["O", 0.5073, 0.1173, 0.802], ["Y", 0.8673, 0.9584, 0.5997], ["O", 0.5767, 0.2697, 0.4809], ["Y", 0.1991, 0.5089, 0.868], ["O", 0.7961, 0.3534, 0.8585], ["O", 0.7012, 0.8182, 0.2867], ["O", 0.0915, 0.3763, 0.4365], ["O", 0.8296, 0.2566, 0.3772], ["O", 0.2774, 0.7362, 0.5623], ["Y", 0.1502, 0.1698, 0.8071], ["Y", 0.3969, 0.7367, 0.9924], ["Y", 0.1359, 0.5472, 0.1726], ["Y", 0.597, 0.657, 0.2299], ["O", 0.5022, 0.796, 0.6468], ["Hf", 0.6463, 0.4751, 0.8692], ["O", 0.2941, 0.9166, 0.0462], ["O", 0.0262, 0.7243, 0.1296], ["O", 0.3204, 0.2633, 0.4305], ["O", 0.5063, 0.8128, 0.1385], ["Y", 0.6582, 0.7925, 0.7788], ["O", 0.5927, 0.3426, 0.7384], ["Y", 0.8895, 0.7629, 0.279], ["O", 0.6129, 0.587, 0.7188]]}, "structure_after_r2scan": {"lattice_angstrom": [[11.165, 0.051, -0.02], [0.051, 10.851, -0.078], [-0.02, -0.078, 11.169]], "sites_fractional": [["O", 0.0281, 0.9112, 0.314], ["Y", 0.9364, 0.2831, 0.0064], ["O", 0.0774, 0.2404, 0.6313], ["O", 0.783, 0.9712, 0.7709], ["Y", 0.7417, 0.5918, 0.5273], ["Y", 0.4017, 0.9682, 0.228], ["O", 0.0321, 0.6218, 0.8937], ["Y", 0.4338, 0.1344, 0.5493], ["O", 0.3456, 0.4744, 0.5067], ["O", 0.8087, 0.6313, 0.1482], ["Hf", 0.6323, 0.2256, 0.1031], ["O", 0.3128, 0.2071, 0.9298], ["O", 0.0306, 0.1359, 0.1305], ["O", 0.3876, 0.4735, 0.8279], ["O", 0.8207, 0.1613, 0.5918], ["Hf", 0.3479, 0.6589, 0.4058], ["Hf", 0.8646, 0.9873, 0.9319], ["Y", 0.8438, 0.447, 0.262], ["O", 0.2531, 0.99, 0.8062], ["Y", 0.4096, 0.4331, 0.0917], ["O", 0.6994, 0.1087, 0.2307], ["O", 0.9534, 0.6693, 0.6636], ["Y", 0.5065, 0.4187, 0.3835], ["Hf", 0.9386, 0.276, 0.5153], ["O", 0.6201, 0.0385, 0.5775], ["O", 0.5262, 0.6205, 0.488], ["O", 0.4031, 0.8201, 0.3598], ["O", 0.143, 0.4908, 0.6672], ["O", 0.7705, 0.3406, 0.1097], ["Y", 0.0763, 0.7832, 0.7664], ["Y", 0.7011, 0.1764, 0.7536], ["O", 0.7991, 0.9814, 0.409], ["Hf", 0.8966, 0.7001, 0.0006], ["O", 0.5234, 0.3204, 0.212], ["O", 0.4286, 0.5667, 0.2574], ["O", 0.1779, 0.6389, 0.3541], ["O", 0.2584, 0.3827, 0.1942], ["O", 0.9986, 0.8587, 0.9308], ["O", 0.677, 0.5111, 0.3458], ["Y", 0.4339, 0.5872, 0.6621], ["Y", 0.0584, 0.5931, 0.5109], ["Hf", 0.3909, 0.0308, 0.9293], ["Hf", 0.3392, 0.8588, 0.6932], ["O", 0.8717, 0.4392, 0.5822], ["O", 0.9773, 0.1172, 0.8809], ["O", 0.5214, 0.0426, 0.3731], ["Y", 0.6652, 0.9306, 0.1191], ["O", 0.506, 0.0671, 0.0746], ["Y", 0.8995, 0.0838, 0.268], ["Y", 0.156, 0.2409, 0.2665], ["O", 0.0515, 0.9153, 0.6106], ["O", 0.5475, 0.3272, 0.9678], ["O", 0.3183, 0.9781, 0.5614], ["O", 0.0099, 0.4023, 0.1639], ["O", 0.2715, 0.5817, 0.0378], ["O", 0.898, 0.617, 0.3973], ["O", 0.2715, 0.7171, 0.806], ["Y", 0.5798, 0.8601, 0.464], ["Hf", 0.4354, 0.2915, 0.8171], ["O", 0.2253, 0.0377, 0.2608], ["O", 0.3176, 0.2576, 0.6809], ["O", 0.8045, 0.5746, 0.8991], ["Hf", 0.2154, 0.3481, 0.5538], ["O", 0.4688, 0.8704, 0.8605], ["O", 0.0717, 0.3596, 0.8806], ["Y", 0.9352, 0.4821, 0.7695], ["O", 0.7336, 0.7877, 0.5804], ["Hf", 0.68, 0.1348, 0.4244], ["Y", 0.1509, 0.995, 0.4497], ["O", 0.0302, 0.148, 0.4056], ["O", 0.5509, 0.5742, 0.0101], ["O", 0.7506, 0.8224, 0.9554], ["O", 0.8703, 0.9317, 0.1241], ["O", 0.7384, 0.1125, 0.9822], ["Y", 0.1024, 0.928, 0.1273], ["O", 0.5039, 0.1157, 0.7973], ["Y", 0.8583, 0.9494, 0.5892], ["O", 0.5724, 0.2687, 0.4878], ["Y", 0.1984, 0.5171, 0.8614], ["O", 0.7978, 0.3421, 0.8458], ["O", 0.6827, 0.8063, 0.2886], ["O", 0.0782, 0.3935, 0.4345], ["O", 0.8227, 0.2643, 0.3686], ["O", 0.2819, 0.7178, 0.5738], ["Y", 0.1459, 0.1727, 0.8012], ["Y", 0.3933, 0.7327, 0.9871], ["Y", 0.141, 0.5504, 0.1811], ["Y", 0.6088, 0.6442, 0.1974], ["O", 0.4978, 0.8001, 0.6449], ["Hf", 0.6531, 0.4732, 0.8768], ["O", 0.2948, 0.9144, 0.0479], ["O", 0.0278, 0.723, 0.1362], ["O", 0.2813, 0.219, 0.4382], ["O", 0.5095, 0.8103, 0.1242], ["Y", 0.6513, 0.8063, 0.7707], ["O", 0.5862, 0.3504, 0.7377], ["Y", 0.8834, 0.7786, 0.2837], ["O", 0.6213, 0.5992, 0.7429]]}, "run_times": ["r²SCAN and HSE06 on the channel in our DFT code, 2 runs (3 to 12 atoms): 10 to 58 s each on 16 vCPUs (AMD EPYC).", "melt, quench and vibrations of the glass with PET-MAD, 6 runs (98 atoms): 1,055 to 2,148 s each on 4 vCPUs (AMD EPYC, Intel Xeon).", "r²SCAN relaxation of the glass in our DFT code, 6 runs (98 atoms): 150 to 453 s each on 16 vCPUs (AMD EPYC, Intel Xeon).", "levels of the glass in our DFT code, once with HSE06 and twice with dielectric-dependent PBE0, 6 runs (98 atoms): 297 to 705 s each on 16 vCPUs (AMD EPYC, Intel Xeon).", "melt and quench of the film with PET-MAD, 16 runs (126 atoms): 687 to 2,467 s each on 4 vCPUs (AMD EPYC, Intel Xeon).", "relaxation of the sheet on the film with PET-MAD and D3, 16 runs (162 atoms): 299 to 613 s each on 4 vCPUs (AMD EPYC, Intel Xeon).", "r²SCAN+rVV10 relaxation of the stack in our DFT code, 16 runs (162 atoms): 86 to 252 s each on 16 vCPUs (AMD EPYC, Intel Xeon)."]}